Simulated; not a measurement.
{"series": "Capture at the (+2/+1) level of defects on a site of Hf in polar orthorhombic HfO₂", "what_changes": "the atom that is put in", "about": "These values are gathered from the members' own records, and the series may have further members that aren't given here. A pair of members is compared in the methods that have both. The methods disagree on it if two put it in opposite orders, each by more than any stated margin, and it's otherwise too close to tell if one is within that margin. Signs are counted likewise. A percentage is null where the mean size is within the margin. Agreement between methods doesn't show that they're right.", "quantities": [{"quantity": "the level above the valence band, in eV", "methods_and_checks": ["DFT, in supercells of 120 to 224 sites, with the screened hybrid HSE06, r²SCAN with 1/ε∞ of exact exchange (DD-r²SCAN), the middle-range hybrid HISS and plain r²SCAN. Each has its own band edges and its own curves, along the line between the two charges' minima. A small v is a vacancy. HSE06's levels passed their lab check, missing 55 measured ones, mostly in Si, Ge and GaN, by 0.13 eV on average (10% of the gap), while HISS's and r²SCAN's failed it. HSE06's differences within a host missed by 0.14 eV, nearly their own mean size, its only three in oxides were about 0.4 eV too shallow, and no gate oxide or silicon nitride was checked."], "members": [{"member": "Ti_Hf", "note": "Its own record has further notes. It's outside the gap in r²SCAN. The search for starts, in HSE06 or r²SCAN, met a state well under its own lowest Ti_Hf(+2), at this charge or another, in which the host had rearranged further or another defect had formed. That state wasn't taken as a start. The search for starts, in HSE06 or r²SCAN, met a state well under its own lowest Ti_Hf(+1), at this charge or another, in which the host had rearranged further or another defect had formed. That state wasn't taken as a start.", "HSE06": 0.43, "DD-r²SCAN": 0.86, "HISS": 0.93, "r²SCAN": -0.24}, {"member": "Sr_Hf", "note": "Its own record has further notes. It's outside the gap in r²SCAN. The search for starts, in HSE06 or r²SCAN, met a state well under its own lowest Sr_Hf(+2), at this charge or another, in which the host had rearranged further or another defect had formed. That state wasn't taken as a start. The search for starts, in HSE06 or r²SCAN, met a state well under its own lowest Sr_Hf(+1), at this charge or another, in which the host had rearranged further or another defect had formed. That state wasn't taken as a start.", "HSE06": 0.61, "DD-r²SCAN": 1.03, "HISS": 1.14, "r²SCAN": -0.03}, {"member": "La_Hf", "note": "Its own record has further notes. It's outside the gap in r²SCAN. The search for starts, in HSE06 or r²SCAN, met a state well under its own lowest La_Hf(+2), at this charge or another, in which the host had rearranged further or another defect had formed. That state wasn't taken as a start. The search for starts, in HSE06 or r²SCAN, met a state well under its own lowest La_Hf(+1), at this charge or another, in which the host had rearranged further or another defect had formed. That state wasn't taken as a start."}, {"member": "W_Hf", "HSE06": 3.0, "DD-r²SCAN": 3.3, "HISS": 3.35, "r²SCAN": 2.39}]}, {"quantity": "the mean of the two charges' relaxation energies, in eV", "methods_and_checks": ["DFT, in supercells of 120 to 224 sites, with the screened hybrid HSE06, r²SCAN with 1/ε∞ of exact exchange (DD-r²SCAN), the middle-range hybrid HISS and plain r²SCAN. Each has its own band edges and its own curves, along the line between the two charges' minima. A small v is a vacancy. These missed their lab check: 20 in HSE06, mostly in GaN, were too large by 0.17 eV on average (53% of their mean), as an offset and not a factor, though changes within a host were good to 28%."], "members": [{"member": "Ti_Hf", "note": "Its own record has further notes. HSE06's, DD-r²SCAN's and r²SCAN's rest on an extended curve.", "HSE06": 1.21, "DD-r²SCAN": 1.34, "r²SCAN": 0.86}, {"member": "Sr_Hf", "note": "Its own record has further notes. HSE06's, DD-r²SCAN's and r²SCAN's rest on an extended curve.", "HSE06": 1.3, "DD-r²SCAN": 1.36, "HISS": 1.45, "r²SCAN": 0.92}, {"member": "La_Hf", "note": "Its own record has further notes. HSE06's, DD-r²SCAN's and r²SCAN's rest on an extended curve.", "HSE06": 1.27, "DD-r²SCAN": 1.36, "HISS": 1.38}, {"member": "W_Hf", "HSE06": 0.97, "DD-r²SCAN": 1.01, "HISS": 1.06, "r²SCAN": 0.89}]}, {"quantity": "the classical barrier to capturing a hole, in eV, where the level is in the gap and the curves give one under 2.5", "methods_and_checks": ["DFT, in supercells of 120 to 224 sites, with the screened hybrid HSE06, r²SCAN with 1/ε∞ of exact exchange (DD-r²SCAN), the middle-range hybrid HISS and plain r²SCAN. Each has its own band edges and its own curves, along the line between the two charges' minima. A small v is a vacancy. These missed their lab check: half of 16 in HSE06 were 0.12 to 2.3 eV where the measured activation energy is under 0.09, so a high one doesn't show that the real capture is slow."], "members": [{"member": "Ti_Hf", "note": "Its own record has further notes. DD-r²SCAN's rests on an extended curve.", "DD-r²SCAN": 0.04, "HISS": 0.05}, {"member": "Sr_Hf", "note": "Its own record has further notes. HSE06's and DD-r²SCAN's rest on an extended curve.", "HSE06": 0.08, "DD-r²SCAN": 0.01, "HISS": 0.02}, {"member": "La_Hf", "note": "Its own record has further notes. DD-r²SCAN's and HISS's rest on an extended curve.", "DD-r²SCAN": 0.04, "HISS": 0.06}, {"member": "W_Hf"}]}]}